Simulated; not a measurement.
{"material": "amorphous SiO₂/largely crystalline HfO₂ with an oxide layer of 50% Ce and 50% Gd, at 10.9×10¹⁴ cations/cm²", "family": "thinner and thicker dipole layers between amorphous silica and largely crystalline hafnia", "design": {"dopant": "Ce", "codopant": "Gd", "share": 50, "cations": 12}, "added_cations_1e14_per_cm2": {"Ce": 5.44, "Gd": 5.44}, "method": "Learned potentials made this structure. NEP89 quenched the two films, and PET-MAD relaxed them, and then, with every mass set to 25 u, melted the middle of the stack at 5000 K, held it at 3200 K for 4.5 ps, cooled it to 1400 K in 9 ps and then to 100 K, and relaxed it. r²SCAN in VASP at 420 eV (PAW, Γ point, dipole correction) then relaxed it for up to 12 steps, towards 0.12 eV/Å. Atoms tagged 0 stayed where the potentials put them, and those tagged 2 moved as one body. A threshold shift is the vacuum step of a blank, which is the same stack with a layer of HfO₂, less this stack's. The learned potential is poor for open 4f shells, so it melted Y in place of Gd, and only the DFT relaxation tells the two apart. There Gd is trivalent, with its 4f electrons held in the core, so their levels are left out of the gap. Our DFT code has no PAW file of Eu, Gd or Yb with 4f in the core, so VASP calculated these cells. The undoped ones are our DFT code's. The blank's layer has as many cations as this one. What HSE06 adds to the blank is taken from a blank with eight. No cell was tested for whether bonds still join the silica to the hafnia.", "check_against_measurements": "At this dose the method failed its check. With La, Al and Y, mean shifts from the blank were 0.37 V off, where predicting no shift gives 0.29, though the three came out in the measured order. From the stack with no layer, which wasn't the check's zero, they were 0.20 V off. The measured values were interpolated or scaled from other doses, and the other elements and quantities are unchecked at this one. No measured shift was compared for Ce. Measured with Gd alone, in other stacks: about −0.35 V from a cap of unknown dose, though +0.11 V without the gate's silicon overlayer (Caraveo-Frescas et al., Applied Physics Letters, 2012).", "limits": "There is no silicon channel, gate metal or fixed charge, and the layer was put at the interface by hand. The potentials have no explicit long-range electrostatics. PET-MAD's energies favour large dipoles more than r²SCAN's do, so it probably exaggerates differences between layers. The slab's free faces can set its gap. The melt's height is fixed by an assumed volume for each oxide, which the added thickness mostly repeats.", "note": "This is one small glass. Its step scatters from glass to glass by 0.6 to 1.2 V, depending on the layer, so only the mean of many is a prediction. A state's shares are of its weight inside VASP's PAW spheres, and another division would give other shares.", "zero_of_the_shifts": "The blank only adds HfO₂ to HfO₂, which should shift nothing, yet its vacuum step lies 0.41 ± 0.05 V from that of the stack with no layer, for an unknown cause. So the zero of these shifts is unsure by about that much, and those from the blank were mostly more negative than the measured ones.", "threshold_shift_of_all_cells_V": {"mean": -0.702, "standard_error": 0.07, "cells": 125, "mean_from_the_stack_with_no_layer": -0.285}, "r2SCAN": {"vacuum_step_hafnia_less_silica_eV": -1.792, "slab_gap_eV": 1.661, "highest_filled_state_shares": {"O": 0.88, "Si": 0.0, "Hf": 0.02, "Gd": 0.05, "Ce": 0.06}, "lowest_empty_state_shares": {"O": 0.02, "Si": 0.0, "Hf": 0.0, "Gd": 0.0, "Ce": 0.97}, "threshold_shift_V": 0.037, "largest_force_left_eV_per_angstrom": 1.076, "dopants": {"Ce": {"effective_coordination_number": 5.67, "oxygen_bond_angstrom": 2.271, "share_of_its_oxygens_on_Si": 0.34, "share_of_its_oxygens_on_Hf": 0.66}, "Gd": {"effective_coordination_number": 5.82, "oxygen_bond_angstrom": 2.331, "share_of_its_oxygens_on_Si": 0.39, "share_of_its_oxygens_on_Hf": 0.54}}, "Si_O_Si_bridges": 40, "oxygens_on_one_Si": 16, "O_O_bonds": 0}, "structure_from_the_learned_potentials": {"cell_angstrom": [10.5, 10.5, 31.0], "elements": "O Si O Si O O O O O O Si O Si O O O O Si O Si O O O Si O O Si O O O O Si Si Si O O Si O Si O O O O O O O Si Si Si O Si O Si Si O Si O O O O Si O Si Si O O O O O O Si O O Hf O O Hf Hf Hf Hf O Hf O O Hf O Hf Hf Hf Hf O Hf O O O Hf O O Hf Hf O O O O O O O O O O O Hf Hf O O O O O Hf O Hf Hf O Hf Hf O O O Hf O O O O O O O Hf O O O O O O O Gd O O O O Gd O O Gd Ce O Ce O Ce Ce O Gd O Ce O O O O O O O O O Ce Gd Gd O O", "tags": "011100111010010010100100011001100000111000110001110100000111101111111011211212222112122221111221122112222122121211212221211211122221121111121211111111111111111111111111111111111", "positions_angstrom": [[3.092, 1.121, 7.766], [0.847, 9.228, 10.531], [5.472, 5.875, 9.786], [6.653, 8.971, 11.345], [2.183, 6.984, 5.975], [3.866, 6.94, 8.016], [1.973, 2.043, 9.959], [10.168, 8.302, 9.901], [1.175, 5.868, 18.088], [9.058, 6.115, 8.684], [0.137, 6.135, 16.836], [5.565, 9.463, 7.608], [1.804, 0.98, 8.732], [0.054, 5.81, 10.687], [3.583, 2.873, 5.952], [0.832, 9.074, 6.614], [8.497, 1.087, 10.231], [8.568, 6.41, 7.174], [1.763, 10.013, 9.473], [7.041, 9.083, 8.169], [3.903, 4.361, 8.249], [0.912, 6.678, 15.523], [1.005, 6.893, 8.287], [4.42, 4.039, 6.735], [9.868, 6.897, 6.284], [6.46, 7.399, 11.835], [5.708, 3.144, 11.81], [9.535, 0.22, 5.605], [8.294, 2.97, 8.235], [0.032, 10.247, 11.504], [0.941, 8.986, 17.292], [8.001, 0.454, 6.138], [0.483, 0.132, 6.34], [3.167, 1.306, 6.161], [6.786, 10.088, 5.4], [8.024, 4.979, 6.551], [2.622, 6.859, 11.721], [7.939, 5.547, 11.028], [9.375, 4.869, 11.354], [7.524, 7.674, 7.416], [7.779, 2.079, 5.96], [0.487, 0.898, 7.787], [6.972, 8.887, 9.746], [9.68, 4.702, 12.925], [7.997, 10.326, 7.667], [5.934, 3.531, 6.942], [3.774, 6.914, 6.371], [8.148, 2.644, 9.848], [2.598, 2.257, 11.5], [1.881, 8.3, 11.378], [7.532, 3.424, 6.883], [5.692, 4.824, 12.171], [3.947, 5.738, 9.122], [5.308, 9.598, 6.011], [4.627, 8.132, 5.66], [0.841, 7.464, 6.763], [4.285, 0.281, 5.593], [6.666, 3.005, 10.446], [5.418, 9.831, 11.818], [3.909, 7.42, 12.518], [8.999, 0.368, 11.596], [4.343, 5.45, 5.907], [10.339, 6.76, 9.412], [6.38, 5.916, 11.137], [9.338, 3.459, 10.574], [1.815, 6.025, 12.818], [1.703, 3.336, 12.324], [2.928, 6.001, 10.356], [8.003, 9.643, 12.003], [1.712, 0.873, 5.529], [2.301, 2.37, 16.474], [9.344, 0.074, 15.382], [3.759, 3.149, 23.593], [6.798, 8.291, 19.814], [4.941, 1.607, 21.262], [8.96, 8.395, 25.548], [3.952, 6.501, 21.505], [10.257, 3.144, 25.176], [2.345, 8.396, 24.075], [5.009, 3.144, 25.177], [6.48, 10.144, 23.785], [6.529, 4.999, 19.919], [2.712, 10.353, 19.689], [9.009, 6.644, 23.59], [9.211, 10.256, 21.424], [8.959, 1.397, 25.547], [10.256, 6.644, 25.175], [10.258, 10.143, 25.176], [7.594, 1.394, 24.072], [1.168, 5.026, 20.156], [2.333, 3.298, 19.941], [3.633, 3.152, 21.464], [5.744, 7.073, 21.055], [9.009, 10.143, 23.59], [3.711, 8.397, 25.551], [2.29, 8.206, 15.815], [2.949, 8.39, 21.781], [3.71, 4.901, 25.552], [2.344, 4.898, 24.076], [9.341, 3.189, 17.546], [10.009, 4.713, 16.317], [0.901, 4.895, 25.598], [3.71, 1.398, 25.55], [8.96, 4.896, 25.548], [1.232, 6.646, 23.787], [1.51, 2.408, 15.004], [9.01, 3.145, 23.589], [6.153, 8.394, 25.596], [7.83, 1.3, 21.953], [6.482, 3.144, 23.787], [4.237, 8.883, 15.06], [5.008, 10.144, 25.177], [6.538, 1.156, 20.151], [8.211, 8.391, 21.828], [6.152, 1.394, 25.598], [7.395, 3.037, 20.137], [1.231, 3.145, 23.788], [1.231, 10.146, 23.788], [7.595, 4.894, 24.072], [9.557, 1.244, 18.271], [2.344, 1.396, 24.076], [9.164, 6.52, 21.482], [2.969, 6.272, 19.77], [7.594, 8.395, 24.073], [3.741, 10.294, 21.398], [2.496, 4.934, 21.966], [5.808, 6.563, 18.593], [3.759, 10.146, 23.592], [5.008, 6.644, 25.176], [6.48, 6.644, 23.785], [3.76, 6.647, 23.592], [8.063, 6.589, 19.801], [7.734, 4.478, 18.047], [0.902, 8.395, 25.6], [9.464, 7.2, 17.23], [2.527, 1.388, 21.982], [9.034, 3.192, 21.378], [4.998, 4.638, 21.293], [7.782, 4.939, 21.869], [0.902, 1.394, 25.6], [0.38, 6.945, 20.517], [6.152, 4.893, 25.598], [5.744, 1.096, 15.675], [7.917, 10.13, 19.898], [3.633, 9.638, 12.996], [10.27, 1.552, 21.296], [5.71, 5.198, 16.118], [6.329, 2.386, 13.051], [1.036, 2.633, 17.501], [9.279, 9.71, 17.338], [1.741, 9.381, 14.299], [10.107, 3.649, 19.524], [3.835, 5.644, 17.644], [0.999, 1.43, 19.437], [5.428, 9.728, 20.412], [1.015, 4.53, 13.977], [5.811, 1.196, 18.328], [7.37, 6.49, 17.01], [5.817, 2.965, 16.934], [3.004, 0.942, 16.805], [0.56, 0.636, 13.979], [3.391, 3.582, 16.594], [5.12, 6.649, 14.361], [7.986, 2.6, 16.171], [9.193, 1.324, 12.872], [7.102, 8.742, 17.804], [2.476, 0.881, 12.365], [3.382, 8.184, 17.637], [10.324, 4.783, 21.708], [5.143, 4.032, 18.707], [6.838, 7.392, 15.1], [3.408, 6.413, 15.544], [1.754, 8.343, 19.214], [7.58, 1.263, 14.481], [4.795, 10.122, 16.958], [0.094, 9.734, 20.034], [4.17, 2.752, 11.393]]}, "structure_after_r2SCAN": {"cell_angstrom": [10.5, 10.5, 31.0], "elements": "O Si O Si O O O O O O Si O Si O O O O Si O Si O O O Si O O Si O O O O Si Si Si O O Si O Si O O O O O O O Si Si Si O Si O Si Si O Si O O O O Si O Si Si O O O O O O Si O O Hf O O Hf Hf Hf Hf O Hf O O Hf O Hf Hf Hf Hf O Hf O O O Hf O O Hf Hf O O O O O O O O O O O Hf Hf O O O O O Hf O Hf Hf O Hf Hf O O O Hf O O O O O O O Hf O O O O O O O Gd O O O O Gd O O Gd Ce O Ce O Ce Ce O Gd O Ce O O O O O O O O O Ce Gd Gd O O", "tags": "011100111010010010100100011001100000111000110001110100000111101111111011211212222112122221111221122112222122121211212221211211122221121111121211111111111111111111111111111111111", "positions_angstrom": [[3.092, 1.121, 7.766], [0.845, 9.214, 10.429], [5.52, 5.805, 9.709], [6.765, 8.866, 11.373], [2.183, 6.984, 5.975], [3.866, 6.94, 8.016], [1.936, 2.022, 9.957], [10.109, 8.36, 9.781], [0.921, 5.327, 17.73], [9.058, 6.115, 8.684], [-0.202, 5.668, 16.583], [5.565, 9.463, 7.608], [1.804, 0.98, 8.732], [0.062, 5.841, 10.675], [3.583, 2.873, 5.952], [0.832, 9.074, 6.614], [8.555, 1.006, 10.09], [8.568, 6.41, 7.174], [1.798, 9.988, 9.409], [7.041, 9.083, 8.169], [3.903, 4.361, 8.249], [0.494, 6.296, 15.255], [1.005, 6.893, 8.287], [4.42, 4.039, 6.735], [9.868, 6.897, 6.284], [6.486, 7.289, 11.708], [5.723, 3.045, 11.77], [9.535, 0.22, 5.605], [8.294, 2.97, 8.235], [0.1, 10.269, 11.434], [0.697, 8.54, 16.957], [8.001, 0.454, 6.138], [0.483, 0.132, 6.34], [3.167, 1.306, 6.161], [6.786, 10.088, 5.4], [8.024, 4.979, 6.551], [2.651, 6.941, 11.687], [7.982, 5.389, 11.04], [9.47, 4.793, 11.32], [7.524, 7.674, 7.416], [7.779, 2.079, 5.96], [0.487, 0.898, 7.787], [6.833, 8.979, 9.754], [9.856, 4.573, 12.859], [7.997, 10.326, 7.667], [5.934, 3.531, 6.942], [3.774, 6.914, 6.371], [8.239, 2.594, 9.821], [2.72, 2.148, 11.423], [1.722, 8.195, 11.269], [7.532, 3.424, 6.883], [5.671, 4.736, 12.074], [3.947, 5.738, 9.122], [5.308, 9.598, 6.011], [4.627, 8.132, 5.66], [0.841, 7.464, 6.763], [4.285, 0.281, 5.593], [6.8, 2.906, 10.52], [5.834, 9.811, 12.344], [3.941, 7.64, 12.39], [9.034, 0.274, 11.438], [4.343, 5.45, 5.907], [10.328, 6.785, 9.4], [6.434, 5.807, 11.045], [9.467, 3.393, 10.503], [1.975, 6.037, 12.822], [2.019, 3.343, 12.274], [2.98, 6.012, 10.372], [8.246, 9.399, 11.842], [1.712, 0.873, 5.529], [2.006, 1.959, 16.177], [9.045, -0.446, 15.081], [3.567, 2.555, 23.125], [6.56, 7.695, 19.462], [4.755, 1.042, 20.785], [8.767, 7.802, 25.08], [3.74, 5.938, 21.083], [10.064, 2.551, 24.708], [2.153, 7.803, 23.607], [4.816, 2.551, 24.71], [6.288, 9.551, 23.318], [6.328, 4.306, 19.424], [2.52, 9.746, 19.241], [8.816, 6.05, 23.122], [9.022, 9.699, 20.972], [8.767, 0.804, 25.08], [10.064, 6.05, 24.708], [10.065, 9.55, 24.709], [7.401, 0.801, 23.604], [0.925, 4.416, 19.768], [2.089, 2.703, 19.52], [3.442, 2.576, 20.999], [5.416, 6.822, 20.827], [8.816, 9.55, 23.122], [3.518, 7.804, 25.083], [2.004, 7.695, 15.531], [2.69, 7.835, 21.324], [3.518, 4.308, 25.084], [2.152, 4.304, 23.608], [9.03, 2.662, 17.184], [9.579, 4.301, 16.076], [0.708, 4.301, 25.13], [3.518, 0.804, 25.082], [8.768, 4.303, 25.081], [1.039, 6.053, 23.319], [1.276, 1.955, 14.708], [8.818, 2.551, 23.122], [5.961, 7.8, 25.128], [7.625, 0.708, 21.491], [6.289, 2.551, 23.319], [4.06, 8.249, 15.117], [4.815, 9.55, 24.709], [6.352, 0.576, 19.683], [8.019, 7.811, 21.359], [5.96, 0.801, 25.131], [7.235, 2.415, 19.651], [1.038, 2.551, 23.321], [1.039, 9.553, 23.32], [7.402, 4.301, 23.604], [9.407, 0.715, 17.86], [2.151, 0.802, 23.608], [8.907, 5.895, 21.05], [2.679, 5.685, 19.406], [7.401, 7.802, 23.605], [3.555, 9.715, 20.931], [2.289, 4.315, 21.532], [5.531, 5.954, 18.332], [3.567, 9.552, 23.124], [4.815, 6.05, 24.708], [6.288, 6.051, 23.317], [3.567, 6.054, 23.124], [7.762, 5.959, 19.412], [7.39, 3.894, 17.597], [0.71, 7.802, 25.132], [9.2, 6.748, 17.107], [2.364, 0.792, 21.515], [8.849, 2.594, 20.934], [4.78, 4.124, 20.805], [7.554, 4.309, 21.418], [0.71, 0.8, 25.132], [0.107, 6.331, 20.127], [5.96, 4.3, 25.13], [5.158, 0.353, 15.156], [7.726, 9.554, 19.441], [3.872, 9.839, 13.411], [10.075, 0.974, 20.783], [5.411, 4.75, 15.767], [6.124, 2.305, 13.122], [0.728, 2.339, 17.144], [8.943, 9.133, 17.044], [1.745, 9.119, 14.186], [9.783, 3.191, 19.108], [3.571, 5.109, 17.321], [0.866, 0.814, 18.883], [5.157, 9.244, 19.715], [1.21, 4.377, 13.899], [5.741, 0.723, 17.823], [7.117, 5.958, 16.629], [5.521, 2.448, 16.372], [2.594, 0.562, 16.808], [0.297, 0.196, 13.86], [3.131, 3.132, 16.103], [4.796, 6.245, 14.099], [7.646, 1.916, 15.856], [9.009, 1.205, 12.736], [6.759, 8.143, 17.444], [2.613, 0.774, 12.258], [3.05, 7.549, 17.364], [10.111, 4.182, 21.327], [4.88, 3.379, 18.25], [6.602, 6.89, 14.778], [2.98, 5.815, 15.22], [1.439, 7.715, 18.89], [7.231, 0.578, 14.046], [4.432, 9.558, 16.986], [-0.126, 9.154, 19.607], [4.278, 2.612, 11.142]]}, "run_times": ["melt and quench of 2 cells with the learned potential PET-MAD, 64 runs (177 atoms): 2,506 to 5,642 s each on 4 vCPUs (AMD EPYC, Intel Xeon).", "r²SCAN relaxation in VASP, 128 runs (177 atoms): 2,319 to 20,330 s each on 16 vCPUs (AMD EPYC, Intel Xeon).", "HSE06 single point in VASP, 4 runs (177 atoms): 1,984 to 5,320 s each on 16 vCPUs (AMD EPYC)."]}